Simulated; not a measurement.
{"formula": "Y4Te5Se", "space_group": "C2/m", "property": "band gap", "method": {"name": "HSE06, without phonons or spin–orbit coupling, but for the values that name the coupling", "program": "dft", "known_error": "In our tests on 27 semiconductors to which it gave under 1 eV, HSE06 missed the measured gap by 0.2 eV on average."}, "notes": ["The change that spin–orbit coupling makes to the gap is from HSE06 made self-consistent with it.", "In our tests on 16 gaps under 4 eV, HSE06 with the coupling was 0.2 eV narrower than measured on average, and it can be 1 eV narrower in an ionic crystal.", "Coordinates of k are in the reciprocal axes of the conventional cell."], "caution": "Some of these results are doubtful; see the notes after them.", "values": {"band_gap_eV": 0.24, "gap_type": "indirect", "valence_top_at": "zone-boundary point k = (1, 0, −0.5)", "conduction_bottom_at": "zone-boundary point k = (1, 0, 0)", "least_direct_gap_eV": 0.32, "least_direct_gap_at": "Γ", "band_gap_with_spin_orbit_eV": 0.0}, "structure": {"cell": {"a": 18.716, "b": 4.279, "c": 8.593, "beta": 104.28}, "sites": [["Y", "4i", 0.1702, 0, 0.5988], ["Y", "4i", 0.4963, 0, 0.2487], ["Te", "2a", 0, 0, 0], ["Te", "4i", 0.334, 0, 0.1595], ["Te", "4i", 0.3371, 0, 0.664], ["Se", "2c", 0, 0, 0.5]], "relaxed_in": "r²SCAN+rVV10", "starting_structure": "a calculated one from the Alexandria database"}, "ground_state": {"method": "r²SCAN+rVV10", "program": "dft", "energy_above_hull_meV_per_atom": 96, "band_gap_eV": 0.0, "band_gap_with_spin_orbit_eV": 0.0, "magnetic_order": "none"}, "notes_on_the_results": {"notes": ["With the coupling, any gap is under 0.05 eV.", "The remaining notes are on the crystal's structure and ground state.", "The ground state's bands, in r²SCAN+rVV10, touch or overlap only slightly, and that functional can close a real gap.", "Spin–orbit coupling takes the ground state's density of states at the Fermi level from 0.06 to 0.10 per eV per atom."]}, "run_times": {"this_property": ["HSE06 single point with band energies, 3 runs (10 atoms, 80 k-points): from 31 s to 65 s (both of those: bands at 5 k-points) on 32 vCPUs (Intel Xeon), summing to 2.5 min.", "HSE06 single point with band energies, 6 runs (10 atoms): from 11 s (15 k-points, bands at 5 k-points) to 36 s (30 k-points, bands at 7 k-points) on 16 vCPUs, summing to 2.2 min.", "HSE06+SOC single point with band energies (10 atoms, 30 k-points, bands at 1 k-point): 2.4 min on 32 vCPUs (Intel Xeon).", "Together these used 3.2 vCPU-hours."]}}